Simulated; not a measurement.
{"formula": "BaAg2O4", "space_group": "I4_1/a", "property": "Seebeck coefficient against doping and temperature", "of": {"carriers": "holes"}, "method": {"name": "Boltzmann equation at a constant relaxation time, on r²SCAN's bands with spin–orbit coupling", "program": "The DFT code and BoltzTraP2 26.3.1", "known_error": "In our only tests with gaps over 1 eV in r²SCAN, on three oxides and TiCoSb, whose gaps reach 2.2 eV, it fell short of all 14 measured coefficients, typically by a third."}, "notes": ["Each mass is that of one parabolic band with as many holes and the same conductivity or Seebeck coefficient. Those are of the holes alone, and count the undoped crystal's own among them.", "The values without an axis are for grains of all orientations side by side.", "While one sign of carrier conducts, the coefficient depends on how the relaxation time changes with energy, and not on its length. The second set of values has scattering in proportion to the density of states, which in doped crystals missed measurements by more, nearly always falling short, and sometimes had the wrong sign.", "Doping only moves the Fermi level in the static crystal's bands, which is crude at 10²¹ per cm³. Phonon drag and polarons are left out, and whether the crystal can be so doped or so heated isn't calculated.", "The remaining notes are on the crystal's structure and ground state.", "In our tests on oxides and fluorides of Cu or Ag that is beyond divalent, the gap in r²SCAN was typically 45 to 65% narrower than HSE06's, which may itself be too wide."], "caution": "Some of these results are doubtful; see the notes after them.", "values": {"net_doping_per_cm3": [1e+18, 1e+19, 1e+20, 1e+21], "seebeck_coefficient_microvolt_per_K": {"300 K": [801, 603, 405, 212], "600 K": [865, 667, 468, 271], "900 K": [451, 683, 500, 302]}, "seebeck_coefficient_with_scattering_by_density_of_states_microvolt_per_K": {"300 K": [749, 550, 354, 176], "600 K": [859, 661, 463, 271], "900 K": [114, 670, 507, 311]}, "seebeck_coefficient_by_axis_microvolt_per_K": {"a": {"300 K": [802, 604, 406, 213], "600 K": [864, 666, 468, 270], "900 K": [518, 684, 498, 300]}, "c": {"300 K": [800, 601, 403, 211], "600 K": [866, 668, 469, 272], "900 K": [359, 681, 502, 304]}}, "conductivity_over_relaxation_time_1e18_per_ohm_m_s": {"300 K": [0.0042, 0.042, 0.42, 3.8], "600 K": [0.003, 0.03, 0.3, 2.9], "900 K": [0.0056, 0.026, 0.26, 2.5]}, "conductivity_over_relaxation_time_by_axis_1e18_per_ohm_m_s": {"a": {"300 K": [0.0039, 0.039, 0.38, 3.5], "600 K": [0.0027, 0.027, 0.27, 2.6], "900 K": [0.0048, 0.024, 0.23, 2.3]}, "c": {"300 K": [0.005, 0.05, 0.5, 4.5], "600 K": [0.0035, 0.035, 0.35, 3.4], "900 K": [0.0071, 0.031, 0.3, 3.0]}}, "undoped_seebeck_coefficient_microvolt_per_K": {"600 K": 257, "900 K": 150}, "undoped_seebeck_coefficient_with_scattering_by_density_of_states_microvolt_per_K": {"600 K": -176, "900 K": -248}, "undoped_seebeck_coefficient_by_axis_microvolt_per_K": {"a": {"600 K": 429, "900 K": 247}, "c": {"600 K": 51, "900 K": 31}}, "undoped_conductivity_over_relaxation_time_1e18_per_ohm_m_s": {"600 K": 5.1e-05, "900 K": 0.0047}, "undoped_conductivity_over_relaxation_time_by_axis_1e18_per_ohm_m_s": {"a": {"600 K": 4.2e-05, "900 K": 0.0039}, "c": {"600 K": 7e-05, "900 K": 0.0064}}, "undoped_carriers_of_each_sign_per_cm3": {"600 K": 1e+16, "900 K": 1.1e+18}, "fermi_level_below_the_valence_band_top_eV": {"300 K": [-0.18, -0.12, -0.06, 0.0], "600 K": [-0.42, -0.3, -0.18, -0.06], "900 K": [-0.63, -0.49, -0.31, -0.13]}, "conductivity_mass_in_electron_masses": {"300 K": [6.6, 6.6, 6.7, 7.4], "600 K": [9.5, 9.5, 9.5, 9.8], "900 K": [11, 11, 11, 11]}, "seebeck_mass_in_electron_masses": {"300 K": [11, 11, 11, 11], "600 K": [8.9, 8.9, 8.9, 8.7], "900 K": [7.6, 7.6, 7.5, 7.4]}, "highest_power_factor_over_relaxation_time_1e10_W_per_m_K2_s": {"300 K": 17, "600 K": 21, "900 K": 23}, "doping_at_that_power_factor_per_cm3": {"300 K": 1e+21, "600 K": 1e+21, "900 K": 1e+21}, "seebeck_coefficient_at_that_power_factor_microvolt_per_K": {"300 K": 212, "600 K": 271, "900 K": 302}, "gap_of_these_bands_eV": 1.3}, "structure": {"origin_choice": 2, "cell": {"a": 6.41, "c": 10.29}, "sites": [["Ag", "8c", 0, 0, 0], ["Ba", "4b", 0, 0.25, 0.625], ["O", "16f", 0.1413, 0.0159, 0.8267]], "relaxed_in": "r²SCAN", "starting_structure": "a calculated one from the Open Quantum Materials Database"}, "ground_state": {"method": "r²SCAN", "program": "dft", "energy_above_hull_meV_per_atom": 0, "magnetic_order": "none"}, "notes_on_the_results": {"notes": ["The undoped crystal's own electrons and holes change the coefficient by 10 μV/K or more up to 10¹⁹ per cm³ at 900 K, and the second set's often at heavier doping and lower temperature too. Those values hang on the gap, and on giving electrons and holes the same relaxation time. r²SCAN usually makes a gap too narrow. HSE06 gives these bands a gap of 2.45 eV.", "The holes are so heavy that they may hop rather than move in bands, which the calculation assumes.", "The bands have a gap of 1.30 eV, against a gap of 1.31 eV without spin–orbit coupling.", "Within 0.3 eV of their top, the valence bands have maxima at a point near k = (0.42, 0.33, 0) (4 valleys), at Γ (one valley, 0.02 eV lower), at Γ (one valley, 0.04 eV lower), at a point near k = (0.14, 0.19, 0) (4 valleys, 0.15 eV lower) and further off at other points. Here k is in the reciprocal axes of the conventional cell. Valleys with a barrier of under 15 meV between them count as one. Where two bands cross, the interpolation can make the crossing look like a valley.", "The sums count the calculated bands' states within 1.2 eV of the band edges, with BoltzTraP2's limit on the Fermi function's argument (fd._FD_XMAX) set to 60. For the second set, our script finds the mean squared velocity at each energy in bins of 0.005 meV, on up to eight randomly shifted k-meshes.", "BoltzTraP2 interpolated the bands from 128 k-points that symmetry leaves distinct, and misses further points near the edges by about 2 meV. As a check, the sums were repeated with those further points in the interpolation, with other random shifts. That changes the given tables of Seebeck coefficients and conductivities by 6% or less, with a coefficient's size taken as at least 86 μV/K and at most 500.", "The undoped values hang on the gap, and the coefficient above all on the assumption that electrons and holes have the same relaxation time. At 600 and 900 K the two sets disagree even in its sign, so the bands alone don't settle it. At 600 K they hold only for a perfect crystal, since a real one's defects can outnumber so few carriers. At 300 K so few carriers cross the gap that they aren't given.", "The highest power factor is sought among the dopings of 10¹⁷ to 10²¹ per cm³ that give the coefficient the carriers' own sign, and leave the Fermi level within 0.5 eV of the gap. At 300, 600 and 900 K it is still rising at one of those limits."]}, "run_times": {"this_property": ["r²SCAN+SOC single point with band energies, 3 runs (14 atoms, 4×4×4 k-mesh): from 11 s (bands at 34 k-points) to 46 s (bands at 131 k-points) on 16 vCPUs (Intel Xeon), summing to 71 s.", "BoltzTraP2, band interpolation and Boltzmann transport, 2 runs (14 atoms, 16 bands): 23 s (128 irreducible k-points) and 24 s (168 irreducible k-points) on 4 vCPUs (AMD EPYC).", "BoltzTraP2, band interpolation and search for valleys (14 atoms, 16 bands, 128 irreducible k-points): 3 s on 4 vCPUs (Intel Xeon).", "Together these used 22 vCPU-minutes."]}}